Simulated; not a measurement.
{"formula": "Sb2O2(CO3)", "space_group": "Cm", "property": "piezoelectric response", "method": {"name": "r²SCAN+rVV10, from the Berry phases and stresses of strained cells, the Born charges and the vibrations at Γ, at 0 K, with the response to a field in r²SCAN", "program": "dft", "known_error": "In our tests of r²SCAN on three crystals like wurtzite, d₃₃ was 2 to 20% from the measured one, and a soft crystal's coefficients, or those whose electrons' and atoms' parts largely cancel, can be much further off."}, "notes": ["The coefficients are the independent ones of one domain, in Voigt's notation, with x along a and y in the plane of a and b. e is for a held strain, and d for a free crystal. Both change sign in the inverted crystal.", "The values leave out spin–orbit coupling.", "The remaining notes are on the crystal's structure and ground state.", "The gap in r²SCAN+rVV10 is typically 20 to 30% too narrow, by our tests."], "structure": {"cell": {"a": 5.548, "b": 12.503, "c": 4.148, "beta": 128.42}, "sites": [["Sb", "4b", 0, 0.1573, 0], ["C", "2a", 0.4412, 0, 0.759], ["O", "2a", 0.7044, 0, 0.0999], ["O", "4b", 0.3082, 0.0911, 0.5891], ["O", "4b", 0.3671, 0.2503, 0.2397]], "relaxed_in": "r²SCAN+rVV10", "starting_structure": "a calculated one from the Alexandria database"}, "values": {"largest_longitudinal_e_C_per_m2": 1.54, "largest_longitudinal_d_pC_per_N": 62.4, "largest_shear_d_pC_per_N": 58.7, "size_of_hydrostatic_d_pC_per_N": 52.7, "largest_longitudinal_g_mV_m_per_N": 402, "largest_thickness_coupling_k2_percent": 56.7, "largest_shear_thickness_coupling_k2_percent": 29.9, "largest_clamped_film_e31f_C_per_m2": 0.74, "largest_harvesting_figure_GPa": 3.9, "e_C_per_m2": {"e11": -0.36, "e12": -0.2, "e13": -0.01, "e15": 0.67, "e24": 0.82, "e26": 0.74, "e31": 0.72, "e32": 0.45, "e33": 1.54, "e35": -0.02}, "d_pC_per_N": {"d11": -4.6, "d12": 3.1, "d13": -12.9, "d15": 41.6, "d24": 51.8, "d26": 4.3, "d31": 5.9, "d32": -7.2, "d33": 52.0, "d35": -32.2}, "elastic_constants_GPa": {"C11": 102, "C12": 40.2, "C13": 9.4, "C22": 90.0, "C23": 15.1, "C33": 37.6, "C44": 14.8, "C55": 20.1, "C66": 27.8, "C15": 2.6, "C25": -2.3, "C35": 11.4, "C46": 12.0}}, "ground_state": {"method": "r²SCAN+rVV10", "program": "dft", "energy_above_hull_meV_per_atom": 57, "magnetic_order": "none"}, "notes_on_the_results": {"notes": ["The longitudinal e is largest in size along (x, y, z) = (−0.13, 0.00, 0.99), at +1.54 C/m². Of that, −0.39 comes from the electrons with the atoms held, and +1.93 from the atoms' shifts, to which the vibration at 305 cm⁻¹ (66% O, 19% Sb and 14% C, by kinetic energy) gives +1.36.", "A plate's most nearly longitudinal thickness vibration has a coupling k² of up to 56.7%, with the plate's normal along (x, y, z) = (−0.34, 0.00, 0.94). Along it, the static permittivity with the cell held is 7.3, and the stiffness against stretching is 28 GPa. A shear thickness vibration's k² is up to 29.9%, with the normal along (x, y, z) = (−0.73, 0.54, 0.42). Its motion is along (x, y, z) = (−0.02, −0.24, 0.97), with an e of 0.84 C/m² in size and a stiffness at zero field of 14.4 GPa. The static permittivity along that normal is 12.8.", "In a film that its substrate holds in the plane, the transverse coefficient e₃₁,f, which is the charge on its faces for a stretch in the plane, is up to 0.74 C/m² in size, with the film's normal along (x, y, z) = (0.27, 0.00, 0.96). With that normal, e₃₁,f is +0.74 C/m² for a stretch along (x, y, z) = (0.96, 0.00, −0.27), against −0.06 for one across that. Of the +0.74, +0.30 comes from the electrons with the atoms held, and +0.44 from the atoms' shifts, to which the vibration at 393 cm⁻¹ (76% O and 24% Sb, by kinetic energy) gives +0.66. The harvesting figure e₃₁,f²/ε is up to 3.9 GPa, with the normal along (x, y, z) = (0.27, 0.00, 0.96), where the film's relative permittivity is 16.2.", "In size, the largest longitudinal d is 62.4 pC/N, along (x, y, z) = (−0.40, 0.00, 0.92). The largest voltage coefficient g of a plate with electrodes on its faces, which is d over the free crystal's permittivity, both along its normal, is 402 mV m/N, along (x, y, z) = (−0.35, 0.00, 0.94). The largest shear coefficient of any cut is 58.7 pC/N in size, with the field along (x, y, z) = (−0.64, −0.64, 0.41), and the shear in a plane that contains the field. The hydrostatic coefficient, which is the polarisation that an equal pressure on all sides gives, is 52.7 pC/N in size."]}, "run_times": {"this_property": ["r²SCAN+rVV10 finite-difference Γ-point phonons with their ground state (8 atoms, 90 k-points): 54 s on 16 vCPUs (Intel Xeon).", "r²SCAN DFPT permittivity and Born charges with their ground state (8 atoms, 90 k-points, further k-points of its own for the field's response): 15 s on 16 vCPUs (Intel Xeon).", "r²SCAN+rVV10 single point with Berry-phase polarisation, 9 runs (8 atoms, 6×6×6 k-mesh): 20 to 29 s each on 4 vCPUs (Intel Xeon), summing to 3.5 min.", "Together these used 33 vCPU-minutes."]}}